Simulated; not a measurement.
{"material": "amorphous Sc₀.₇Ga₀.₃O₁.₅ on GaN", "family": "amorphous insulators on GaN and silicon carbide", "design": {"channel": "GaN", "host": "Sc", "guest": "Ga", "share": 0.3, "nitrogen": 0}, "what": "one cell of amorphous Sc₀.₇Ga₀.₃O₁.₅", "formula": "Ga13Sc31O66", "method": "Quenched from the melt with the learned potential PET-MAD, which also gave the vibrations, and relaxed with its cell in r²SCAN (our DFT code). The gap with vibrations is from one snapshot, so its difference from the gap at rest is noisy. A gap is at Γ. It passes over one filled level for every 20 anions, and up to as many empty ones that are spread over fewer than ten atoms. Our DFT code is version 0.2.0, and VASP is version 6.6.1, in our patched build r10. PET-MAD gives forces in two ways, as the gradient of its energy and by a quicker direct prediction, which needn't agree with it. This cell was quenched with the gradient, and the glasses in the method's own check against measurements with the direct forces. The optical permittivity is from r²SCAN in VASP.", "check_against_measurements": {"summary": "Barriers for holes were compared with 18 photoemission values from three groups, mostly of simple oxides on GaN. A change of insulator within one group's values was 0.63 eV off, against 1.03 eV for predicting no change, but among the metal oxides alone it was hardly better than predicting no change. Barriers for electrons failed the same check (1.6 eV off, no better than no change), and oxynitrides, the interface's own dipole and the other properties are unchecked.", "properties": {"barrier for holes": {"bar": "missed, with an error in a change of 0.63 eV, where 0.5 was allowed and predicting no change gives 1.03", "least_change_taken_as_resolved": "0.65 eV"}}, "failed": {"barrier for electrons": "an error in a change of 1.63 eV, against a bar of 0.50 and 1.60 for predicting no change"}}, "known_limit": "Against 12 measured cases on GaN and SiC, ten of this method's conduction edges were within about 0.8 eV, as often high as low. MgO's was about 3 eV too low, and that of an oxide of Al and Ti 1.5 eV too high. So a change in the barrier for electrons between insulators was no better than predicting none.", "caveats": ["By our own rule, a cell is partly crystallised if its cations' strongest Bragg peak is over half a perfect crystal's. Glassy ones have 0.15 to 0.4 of it, and some lie between.", "The hybrid's gaps of these glasses can miss those of real films by about 2 eV either way. Silica's is 9.9 eV against a measured 8.9 (Afanas'ev and Stesmans, 2000), and MgO's barriers on GaN are 2.3 eV for holes and 0.1 for electrons, against a measured 1.2 and 2.8 (Supardan and colleagues, 2019)."], "quench_ps": 14.4, "partly_crystallised": false, "density_g_cm3": 4.074, "optical_permittivity_zz": 3.972, "gap_ev": {"r2scan": 4.215, "hse06": 5.286, "dielectric_dependent_pbe0": 6.046, "dielectric_dependent_pbe0_with_vibrations": 5.83}, "cations": {"Ga": {"anions_around": 4.462, "median_bond_angstrom": 1.888}, "Sc": {"anions_around": 5.774, "median_bond_angstrom": 2.106}}, "largest_force_left_ev_angstrom": 0.04, "structure_from_learned_potential": {"lattice_angstrom": [[11.118, 0.0, 0.0], [0.0, 11.118, 0.0], [0.0, 0.0, 11.118]], "sites_fractional": [["Ga", 0.9395, 0.6118, 0.9608], ["O", 0.0581, 0.1999, 0.4069], ["O", 0.3587, 0.6741, 0.0928], ["Ga", 0.6871, 0.766, 0.5865], ["O", 0.895, 0.2312, 0.8804], ["O", 0.5397, 0.1551, 0.5223], ["O", 0.5306, 0.5499, 0.7113], ["Sc", 0.5792, 0.0247, 0.6506], ["O", 0.4038, 0.9717, 0.6243], ["O", 0.1162, 0.2977, 0.0722], ["O", 0.2288, 0.1498, 0.6163], ["O", 0.9241, 0.9989, 0.449], ["O", 0.7813, 0.5783, 0.2791], ["O", 0.4153, 0.2622, 0.0693], ["Sc", 0.0591, 0.8531, 0.4698], ["Ga", 0.8895, 0.9854, 0.0951], ["Sc", 0.1117, 0.4885, 0.1342], ["O", 0.5446, 0.5465, 0.1639], ["Ga", 0.2099, 0.6263, 0.8734], ["Sc", 0.5896, 0.3514, 0.0824], ["O", 0.0436, 0.6532, 0.0985], ["Ga", 0.0433, 0.8028, 0.1525], ["Sc", 0.7196, 0.199, 0.8226], ["O", 0.777, 0.3138, 0.1614], ["Sc", 0.753, 0.5258, 0.4637], ["O", 0.1911, 0.4993, 0.9756], ["O", 0.2584, 0.469, 0.2429], ["O", 0.9968, 0.2234, 0.6251], ["O", 0.3691, 0.5331, 0.4383], ["Sc", 0.4119, 0.163, 0.2223], ["Sc", 0.2645, 0.3265, 0.9613], ["O", 0.2415, 0.5438, 0.7262], ["O", 0.9275, 0.4664, 0.0636], ["O", 0.6015, 0.6877, 0.4606], ["Sc", 0.1592, 0.0471, 0.0293], ["Ga", 0.5002, 0.578, 0.5409], ["O", 0.9228, 0.5122, 0.5381], ["Sc", 0.483, 0.5905, 0.9853], ["O", 0.0609, 0.6941, 0.8544], ["O", 0.81, 0.3544, 0.3993], ["O", 0.2437, 0.8967, 0.0888], ["Sc", 0.6895, 0.6691, 0.142], ["Ga", 0.0285, 0.205, 0.7866], ["O", 0.5775, 0.7585, 0.0001], ["O", 0.6613, 0.9228, 0.5013], ["Ga", 0.8619, 0.4434, 0.2327], ["Sc", 0.5537, 0.3044, 0.6162], ["Sc", 0.9276, 0.6442, 0.6633], ["Sc", 0.8585, 0.9514, 0.6238], ["O", 0.3653, 0.697, 0.8716], ["Sc", 0.2777, 0.0369, 0.7663], ["O", 0.2915, 0.1365, 0.9235], ["O", 0.1694, 0.4127, 0.5159], ["Sc", 0.4765, 0.1231, 0.9438], ["Sc", 0.2336, 0.609, 0.5595], ["Ga", 0.392, 0.4789, 0.7586], ["O", 0.8537, 0.7889, 0.5198], ["Sc", 0.0518, 0.8773, 0.8152], ["O", 0.3759, 0.7717, 0.3183], ["O", 0.1936, 0.983, 0.4455], ["O", 0.7438, 0.6175, 0.6402], ["O", 0.2279, 0.8685, 0.7738], ["O", 0.487, 0.0119, 0.0998], ["O", 0.0898, 0.7081, 0.5698], ["O", 0.8709, 0.8303, 0.7693], ["O", 0.7003, 0.3419, 0.72], ["O", 0.7308, 0.0532, 0.2569], ["O", 0.5372, 0.1611, 0.7686], ["O", 0.0913, 0.0611, 0.847], ["O", 0.6444, 0.4932, 0.9603], ["O", 0.807, 0.7078, 0.0036], ["O", 0.2302, 0.0978, 0.1954], ["Sc", 0.2639, 0.9172, 0.2786], ["O", 0.9778, 0.1226, 0.1273], ["Sc", 0.5185, 0.8468, 0.3854], ["Sc", 0.799, 0.9102, 0.3615], ["Sc", 0.7109, 0.226, 0.3135], ["O", 0.4092, 0.4331, 0.9126], ["O", 0.8819, 0.5466, 0.8159], ["Sc", 0.3591, 0.0918, 0.4899], ["Sc", 0.1024, 0.2139, 0.2422], ["O", 0.4311, 0.9515, 0.8673], ["O", 0.324, 0.2399, 0.3716], ["O", 0.3802, 0.351, 0.651], ["O", 0.7449, 0.9663, 0.0132], ["O", 0.4244, 0.0053, 0.3418], ["O", 0.6375, 0.2113, 0.9817], ["O", 0.8941, 0.8657, 0.2121], ["Ga", 0.2866, 0.3962, 0.3901], ["Sc", 0.3987, 0.8401, 0.0137], ["O", 0.1579, 0.312, 0.8011], ["O", 0.596, 0.441, 0.5008], ["Sc", 0.9249, 0.2861, 0.0426], ["O", 0.0375, 0.9593, 0.6384], ["Sc", 0.9821, 0.3543, 0.4756], ["O", 0.0201, 0.909, 0.0148], ["Sc", 0.408, 0.8116, 0.7315], ["Ga", 0.0777, 0.0945, 0.5329], ["Sc", 0.7068, 0.5043, 0.7896], ["Ga", 0.6372, 0.9677, 0.1456], ["O", 0.6091, 0.8307, 0.7248], ["O", 0.017, 0.395, 0.2793], ["O", 0.5585, 0.2669, 0.2509], ["O", 0.3843, 0.7056, 0.588], ["Ga", 0.2163, 0.3156, 0.647], ["O", 0.7507, 0.0581, 0.7145], ["O", 0.1162, 0.8104, 0.3005], ["Sc", 0.7228, 0.8244, 0.8908], ["Sc", 0.3894, 0.6034, 0.2473], ["O", 0.64, 0.8277, 0.2444]]}, "structure_after_r2scan": {"lattice_angstrom": [[11.181, -0.018, 0.147], [-0.018, 11.122, 0.235], [0.147, 0.235, 11.007]], "sites_fractional": [["Ga", 0.9379, 0.612, 0.9614], ["O", 0.0801, 0.2097, 0.4156], ["O", 0.3541, 0.6711, 0.0863], ["Ga", 0.6863, 0.7628, 0.5857], ["O", 0.894, 0.2263, 0.8837], ["O", 0.605, 0.17, 0.5138], ["O", 0.5327, 0.545, 0.7005], ["Sc", 0.5851, 0.0312, 0.6445], ["O", 0.4089, 0.9854, 0.6206], ["O", 0.1138, 0.2941, 0.0739], ["O", 0.2193, 0.1485, 0.6208], ["O", 0.9215, 0.0093, 0.4498], ["O", 0.7835, 0.5772, 0.2749], ["O", 0.416, 0.2617, 0.0659], ["Sc", 0.0483, 0.8531, 0.4674], ["Ga", 0.8891, 0.981, 0.0919], ["Sc", 0.1096, 0.4848, 0.1358], ["O", 0.545, 0.5532, 0.1639], ["Ga", 0.2158, 0.6283, 0.8725], ["Sc", 0.5971, 0.3448, 0.0833], ["O", 0.0389, 0.6487, 0.105], ["Ga", 0.0314, 0.7948, 0.1595], ["Sc", 0.7239, 0.1938, 0.8212], ["O", 0.7726, 0.3123, 0.1625], ["Sc", 0.7578, 0.5261, 0.4606], ["O", 0.1897, 0.4976, 0.9741], ["O", 0.2559, 0.467, 0.2454], ["O", 0.9799, 0.2146, 0.6286], ["O", 0.3707, 0.5329, 0.4379], ["Sc", 0.4095, 0.1643, 0.2234], ["Sc", 0.2634, 0.3272, 0.9614], ["O", 0.2502, 0.5544, 0.721], ["O", 0.9285, 0.4639, 0.0601], ["O", 0.6108, 0.6876, 0.4551], ["Sc", 0.1592, 0.049, 0.0311], ["Ga", 0.5041, 0.5767, 0.5313], ["O", 0.9267, 0.5131, 0.533], ["Sc", 0.4863, 0.5903, 0.9831], ["O", 0.0656, 0.6928, 0.8579], ["O", 0.8101, 0.3531, 0.4025], ["O", 0.251, 0.9042, 0.0853], ["Sc", 0.6863, 0.6796, 0.1492], ["Ga", 0.0278, 0.2031, 0.7874], ["O", 0.5781, 0.7592, 0.9995], ["O", 0.6583, 0.9204, 0.5033], ["Ga", 0.8554, 0.4373, 0.2314], ["Sc", 0.5632, 0.3076, 0.6169], ["Sc", 0.93, 0.6425, 0.6589], ["Sc", 0.8569, 0.9489, 0.6307], ["O", 0.371, 0.6992, 0.8662], ["Sc", 0.281, 0.039, 0.7696], ["O", 0.2919, 0.1394, 0.923], ["O", 0.1704, 0.4164, 0.5188], ["Sc", 0.4758, 0.1258, 0.9421], ["Sc", 0.2405, 0.6193, 0.553], ["Ga", 0.3932, 0.4775, 0.7536], ["O", 0.8579, 0.7943, 0.5212], ["Sc", 0.0546, 0.8751, 0.8172], ["O", 0.3755, 0.7707, 0.3089], ["O", 0.1864, 0.9789, 0.4454], ["O", 0.7482, 0.6155, 0.6357], ["O", 0.2312, 0.8708, 0.7716], ["O", 0.4864, 0.0143, 0.1005], ["O", 0.0918, 0.7087, 0.5681], ["O", 0.8738, 0.8238, 0.7723], ["O", 0.7082, 0.3425, 0.7168], ["O", 0.7223, 0.0613, 0.2646], ["O", 0.5416, 0.1663, 0.7606], ["O", 0.0933, 0.0592, 0.8484], ["O", 0.6396, 0.4876, 0.9554], ["O", 0.8066, 0.7091, 0.0049], ["O", 0.2256, 0.0987, 0.2007], ["Sc", 0.2636, 0.9147, 0.2722], ["O", 0.9733, 0.1167, 0.1287], ["Sc", 0.5078, 0.8411, 0.3937], ["Sc", 0.7926, 0.9209, 0.3646], ["Sc", 0.6905, 0.2236, 0.3459], ["O", 0.4052, 0.438, 0.911], ["O", 0.8819, 0.5485, 0.8163], ["Sc", 0.3296, 0.0801, 0.4841], ["Sc", 0.0882, 0.2053, 0.242], ["O", 0.4337, 0.9549, 0.8626], ["O", 0.3381, 0.2402, 0.383], ["O", 0.3826, 0.347, 0.6531], ["O", 0.745, 0.9666, 0.0173], ["O", 0.4195, 0.0024, 0.3456], ["O", 0.6378, 0.2072, 0.9793], ["O", 0.8867, 0.863, 0.2184], ["Ga", 0.2866, 0.393, 0.3937], ["Sc", 0.4031, 0.8396, 0.0117], ["O", 0.1525, 0.3135, 0.7994], ["O", 0.5984, 0.4421, 0.491], ["Sc", 0.92, 0.2848, 0.0444], ["O", 0.0338, 0.9549, 0.6404], ["Sc", 0.9803, 0.3538, 0.4764], ["O", 0.0221, 0.905, 0.0196], ["Sc", 0.4118, 0.8154, 0.725], ["Ga", 0.066, 0.0945, 0.5379], ["Sc", 0.7099, 0.5023, 0.7867], ["Ga", 0.6356, 0.979, 0.1513], ["O", 0.6075, 0.8229, 0.7249], ["O", 0.0101, 0.3867, 0.2767], ["O", 0.5542, 0.2636, 0.2515], ["O", 0.395, 0.722, 0.5693], ["Ga", 0.2205, 0.3148, 0.6467], ["O", 0.7444, 0.0374, 0.7363], ["O", 0.1124, 0.8135, 0.2991], ["Sc", 0.7225, 0.8304, 0.8895], ["Sc", 0.3873, 0.602, 0.2436], ["O", 0.6347, 0.8343, 0.2489]]}, "run_times": ["r²SCAN and HSE06 on the channel's crystal in our DFT code (4 atoms): 11 s on 16 vCPUs (Intel Xeon).", "melt and quench of the insulator on the channel with PET-MAD, 10 runs (292 atoms): 1,356 to 5,800 s each on 16 vCPUs (AMD EPYC).", "r²SCAN relaxation of the stack in our DFT code, 10 runs (382 atoms): 330 to 889 s each on 16 vCPUs (AMD EPYC, Intel Xeon).", "melt, quench and vibrations of the glass with PET-MAD, on its energy's gradient, 6 runs (110 atoms): 4,168 to 4,472 s each on 4 vCPUs (AMD EPYC).", "r²SCAN relaxation of the glass in our DFT code, 6 runs (110 atoms): 102 to 1,292 s each on 16 vCPUs (AMD EPYC, Intel Xeon).", "levels of the glass in our DFT code, once with HSE06 and twice with dielectric-dependent PBE0, 6 runs (110 atoms): 238 to 646 s each on 16 vCPUs (AMD EPYC, Intel Xeon)."]}